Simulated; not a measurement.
{"formula": "LiBeF3", "space_group": "C2/c", "property": "orbital make-up of the electronic states", "method": {"name": "r²SCAN, with Löwdin's projections of the states", "program": "our DFT code", "known_error": "In our tests on 61 crystals, our DFT code and VASP agreed within 0.05 eV on a centre and 1 point on a share nine times in ten, but another choice of orbitals often changes a share by 10 to 60% of itself, and typically moves a centre by 0.1 eV, or by 0.3 for an early metal's d and 0.7 for a metal's p."}, "notes": ["Our DFT code projects the states on free atoms' orbitals, made orthogonal by Löwdin's method, and our own script averages over energy, so counts and shares are approximate.", "A shell's centre is the mean energy of the middle 80% of its filled states, over all its element's atoms, and its marks are the means around their 10% and 90% points. Its count includes its share of the bonds, so a formally empty shell has one too.", "What a shell has below the lowest energy that is counted, as in the 2s bands of N, O and F, is left out, so its count can be short.", "Energies are from the valence-band top, and states are counted down to −12 eV. A shell may have gaps between its marks, so its centre is a mean and needn't be a level. Weight in a distant band can pull a mark far out, and the centre too.", "The shares of the highest filled and the lowest empty state are means over any states that are degenerate with them. Those within 0.3 eV can differ, since a flatter band nearby can outweigh that state.", "The remaining notes are on the crystal's structure and ground state.", "The gap of a halide in r²SCAN is typically 25 to 35% too narrow, by our tests."], "caution": "Some of these results are doubtful; see the notes after them.", "structure": {"cell": {"a": 9.14, "b": 8.508, "c": 4.825, "beta": 104.59}, "sites": [["Li", "4e", 0, 0.0997, 0.25], ["Li", "4e", 0, 0.7426, 0.25], ["Be", "8f", 0.2016, 0.4111, 0.2763], ["F", "8f", 0.1242, 0.0919, 0.6423], ["F", "8f", 0.1237, 0.2648, 0.1327], ["F", "8f", 0.1489, 0.4468, 0.5596]], "relaxed_in": "r²SCAN", "starting_structure": "a calculated one from the Alexandria database"}, "values": {"filled_shells": {"F 2p": {"electrons_per_atom": 5.7, "centre_eV": -1.79, "lower_mark_eV": -3.8, "upper_mark_eV": -0.4}}, "shares_within_0.3_eV_of_the_valence_band_top_percent": {"F 2p": 99, "the rest": 1}, "shares_within_0.3_eV_of_the_conduction_band_bottom_percent": {"F 2p": 2, "the rest": 98}, "shares_of_the_highest_filled_state_percent": {"F 2p": 100}, "shares_of_the_lowest_empty_state_percent": {"the rest": 100}}, "ground_state": {"method": "r²SCAN", "program": "our DFT code", "energy_above_hull_meV_per_atom": 0, "magnetic_order": "none"}, "notes_on_the_results": {"notes": ["The rest of the states lies in shells that aren't named, such as most elements' outer s, or in no orbital, as between the atoms. At the conduction-band bottom it is so large that the named shells are a poor description. Most metals' empty p shells aren't projected on, so their neighbours' counts and shares take in part of that weight.", "The remaining notes are on the crystal's structure and ground state.", "The crystal's relaxation moved far from the starting structure."]}, "run_times": {"this_property": ["Our DFT code, r²SCAN single point with density of states (20 atoms, 96 k-points, 972-point k-mesh for the density of states): 28 s on 16 vCPUs (Intel Xeon)."]}}